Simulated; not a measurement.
{"formula": "Ba2TaO5", "space_group": "Pnma", "property": "refractive index and optical absorption", "method": {"name": "r²SCAN by independent particles, moved to HSE06's gap, without excitons, local fields, phonons or spin–orbit coupling", "program": "dft", "known_error": "We have no test on magnets, and in our tests on 54 other crystals with direct gaps over 1.2 eV, it missed the refractive index measured below the gap by 3% on average."}, "notes": ["The onsets share the error of HSE06's gap. We have no test on such magnets, and in our tests on 44 magnetic insulators of 3d metals HSE06 missed the measured gap by 0.7 eV on average.", "Coordinates of k are in the reciprocal axes of the conventional cell.", "The remaining notes are on the crystal's structure and ground state.", "Where the moments lie on non-metals, the gap in r²SCAN can be far narrower than a hybrid functional's.", "r²SCAN can choose the wrong magnetic order, or give one to a crystal that really has none."], "caution": "Some of these results are doubtful; see the notes after them.", "values": {"refractive_index_at_long_wavelengths": 2.13, "electronic_permittivity": 4.55, "refractive_index_at_589_nm": 2.42, "refractive_index_at_589_nm_by_polarisation": {"along a": 2.06, "along b": 2.49, "along c": 2.66}, "birefringence_at_long_wavelengths": 0.301, "birefringence_at_589_nm": 0.605, "abbe_number": null, "onset_of_direct_absorption_at_1_per_μm_eV": 2.34, "onset_above_band_gap_eV": 0.09, "onset_of_direct_absorption_at_10_per_μm_eV": 2.56, "direct_absorption_at_589_nm_per_μm": 0, "efficiency_of_an_ideal_solar_cell_0.5_μm_thick_by_direct_absorption_percent": 15.4}, "structure": {"cell": {"a": 7.632, "b": 5.863, "c": 11.457}, "sites": [["Ba", "4c", 0.0205, 0.25, 0.2165], ["Ba", "4c", 0.3346, 0.25, 0.9158], ["Ta", "4c", 0.3034, 0.25, 0.5623], ["O", "4a", 0, 0, 0], ["O", "4c", 0.2248, 0.25, 0.402], ["O", "4c", 0.4955, 0.25, 0.6763], ["O", "8d", 0.1685, 0.0059, 0.6171]], "relaxed_in": "r²SCAN", "starting_structure": "a calculated one from the Alexandria database"}, "ground_state": {"method": "r²SCAN", "program": "dft", "energy_above_hull_meV_per_atom": 86, "magnetic_order": "ferromagnetic", "kind_of_order_is_decided_in_this_method": false}, "notes_on_the_results": {"notes": ["Every transition is moved up by 1.15 eV, which makes the least direct gap 2.25 eV, as in HSE06. That is also its band gap, to within 0.02 eV.", "The transition across r²SCAN's least direct gap, at a point near k = (0, 0, 0.33), is forbidden or nearly so: its Kane energy 2|p|²/m is under 0.01 eV. No transition at that point up to 3.0 eV higher has a mean Kane energy of 1 eV.", "Some polarisation reaches 1 per μm at 2.28 eV, and at 2.44 eV all of them do, a spread of 0.15 eV. By axis, it is first reached at 2.44 eV along a, 2.28 eV along b and 2.38 eV along c.", "Up to 9 eV, the mean ε₂, smoothed, has peaks of 6.1 at 2.8 eV, 0.72 at 4.8 eV and 5.8 at 7.6 eV.", "The mean index rises by 0.6968 from 656 to 486 nm, for an Abbe number of 2.0, which doesn't count, since the crystal absorbs at or near those wavelengths.", "Sunlight (AM1.5G) offers 9.8 mA/cm² above the band gap of 2.25 eV, of which a film 500 nm thick on a mirror, with no reflection at its front, absorbs 8.6. With only the radiative loss of a perfect absorber with that gap, a film's efficiency would be 15.4%. That is as uncertain as the absorption near the edge.", "The shift exceeds the gap that it corrects, so the strength of the absorption near the edge is uncertain. Where that absorption is strong, the index is uncertain too, even at long wavelengths. In a magnet one shift for all transitions is crude, and those within an ion's own shell, which colour many such crystals, are missing.", "The remaining notes are on the crystal's structure and ground state.", "The magnetic order is undecided, since the lowest states are too close to rank with confidence."]}, "run_times": {"this_property": ["HSE06 single point with band energies (32 atoms, 18 k-points, bands at 9 k-points, spin-polarised): 1.8 min on 16 vCPUs (Intel Xeon).", "r²SCAN single point with independent-particle optics, 2 runs (32 atoms, 80 k-points, spin-polarised): 87 s (1 k-point for the optics, 103 empty bands) and 28 min (165 empty bands) on 16 vCPUs (AMD EPYC).", "Together these used 8.4 vCPU-hours."]}}